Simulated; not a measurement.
{"formula": "Pr2Br5", "space_group": "P2_1/m", "property": "band gap", "method": {"name": "HSE06, without phonons or spin–orbit coupling", "program": "our DFT code", "known_error": "We have no test on such magnets, and in our tests on 44 magnetic insulators of 3d metals HSE06 missed the measured gap by 0.7 eV on average."}, "notes": ["Whether the gap is direct is judged in the zone of the magnetic cell, which is twice as large as the crystal's primitive cell and folds its bands.", "Real 4f levels can lie within the gap, and absorb light below it.", "The remaining notes are on the crystal's structure and ground state.", "Pr is calculated as trivalent, with its 4f electrons held in the core, so their moment and levels are left out. Its PAW file is pslibrary's, regenerated with an added f projector that was set by agreement with VASP.", "r²SCAN+rVV10 can choose the wrong magnetic order, or give one to a crystal that really has none."], "caution": "The crystal's structure or ground state is in some doubt; see the notes after the results.", "structure": {"cell": {"a": 7.809, "b": 4.186, "c": 13.334, "beta": 91.17}, "sites": [["Pr", "2e", 0.0754, 0.25, 0.3404], ["Pr", "2e", 0.576, 0.25, 0.8387], ["Br", "2e", 0.149, 0.25, 0.1187], ["Br", "2e", 0.1711, 0.25, 0.7291], ["Br", "2e", 0.4568, 0.25, 0.3236], ["Br", "2e", 0.6509, 0.25, 0.0695], ["Br", "2e", 0.8072, 0.25, 0.51]], "relaxed_in": "r²SCAN+rVV10", "starting_structure": "a calculated one from the Materials Project"}, "values": {"band_gap_eV": 0.92, "gap_type": "indirect", "least_direct_gap_eV": 1.07, "sizes_of_the_largest_moments_within_atomic_spheres_μB": {"Pr": 0.18}}, "ground_state": {"method": "r²SCAN+rVV10", "program": "our DFT code", "energy_above_hull_meV_per_atom": 0, "band_gap_eV": 0.59, "magnetic_order_without_4f_moments": "antiferromagnetic", "kind_of_order_is_decided_in_this_method": false}, "notes_on_the_results": {"notes": ["The remaining notes are on the crystal's structure and ground state.", "The magnetic order is undecided, since the lowest states are too close to rank with confidence.", "The gap depends on the order: in r²SCAN+rVV10 and on the same k-points, another state, with a net moment of 1.0 μB per formula unit, has a gap that is 0.24 eV narrower."]}, "run_times": {"this_property": ["Our DFT code, HSE06 single point with band energies (28 atoms, 15 k-points, bands at 9 k-points, spin-polarised): 18 min on 32 vCPUs (AMD EPYC)."]}}